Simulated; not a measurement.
{"fragment": "CCHCHCHCHC", "formula": "C6H4", "face": "TiSi(210)", "about": "Part of a network of reactions for the thermal atomic layer deposition of TiSi on itself. The slab was cut from the crystal at rev-vdW-DF2's lattice (a = 6.520, b = 3.632, c = 4.994 Å), and is 8.2 Å thick, with its lowest 56% of atoms held and Si outermost. In rev-vdW-DF2 it had the lowest surface energy of 38 endings of 9 low-index faces that aren't polar, each in its smallest cell, at chemical potentials midway between those of the film's equilibria with its two neighbouring solids. In rev-vdW-DF2's tests of this slab with Cl, CO and an adatom, a finer k-mesh than the energies' moved an energy of adsorption by up to 0.005 eV (0.3%), a wider cell (where the site was the same) by 0.006 eV (0.4%), and more held layers by 0.03 eV (1.6%), where the percentages are of those energies' mean size.", "method": "Plane-wave PAW DFT. rev-vdW-DF2 made the structures and vibrations, from starts that learned potentials proposed, and r²SCAN+rVV10, optB88-vdW and RPBE are single points on those structures. optB88-vdW is close kin to rev-vdW-DF2, so their agreement shows little, and RPBE has no dispersion, so it binds large fragments too weakly. A star marks what is adsorbed. Each fragment is alone in its cell on a clean face, where a film that grows is crowded and rough. Energies are electronic, with no zero-point energy unless they say so. The slab is Ti32Si32, with its lowest 36 atoms held, in a cell of 0.97 nm² by 25 Å, with a dipole correction. Its k-mesh is 2×2 shifted for structures and 3×3 shifted for energies, which are extrapolated from a Gaussian smearing of 0.2 eV. Each energy had a search for lower electronic states. rev-vdW-DF2's also tested for a magnet, and the other methods have spin only where it found one. Free molecules and solids were relaxed in rev-vdW-DF2 too, in cells and meshes of their own, and each method has one cutoff for them and the slab. Atoms count as bonded within 1.22 times the sum of their covalent radii plus 0.1 Å, and hollows of different stacking aren't told apart. Wavenumbers are with the slab held still, so by the reduced mass the stretch of a bond to one of its atoms is too low, by up to about half where that atom is much the lighter.", "search": "The learned potential PET-MAD relaxed 112 starts, which were made by docking it at random sites. It then tried 96 changes to the lowest. Another learned potential relaxed 144 more starts. DFT relaxed 3 of the proposed structures.", "known_errors": ["Against 9 binding energies of H, O and small molecules on Ru, Rh and Ir, derived from measurements, the mean absolute error was 0.33 eV (29% of the mean size) in rev-vdW-DF2, 0.49 (43%) in r²SCAN+rVV10, 0.33 (29%) in optB88-vdW and 0.29 (25%) in RPBE. In rev-vdW-DF2, all of them were too strong. RPBE's error is mostly that of NH₃ and two alkanes, which it binds too weakly or not at all. In rev-vdW-DF2, 7 differences between them of over 0.2 eV (0.61 on average) were 25% off, and 100% had the right sign. So rev-vdW-DF2 missed our pass mark (0.2 eV and 25%, with differences under 50% off and 85% right in sign). Trends between faces are barely tested. No measured case had a halogen, a precursor or a large ligand, or was on Mo or a compound.", "A random 75 early fragments were searched again, about three times as hard and from another seed. In rev-vdW-DF2 that found a state over 0.1 eV lower (3% of a mean formation energy) in 6 of them, by at most 0.8 eV. The larger ones among them had had about 50 to 65 starts on PET-MAD, where later ones have 112."], "first_starts_that_became_something_else_on_PET-MAD": {"cyclo[CCCHCHCHCH]*": 6, "CHCCHCHCHC*": 3, "cyclo[CCH(C)CHCHCH]*": 1, "cyclo[CCH(CHCHC)CH]*": 1, "others": 1}, "formation_energy_eV": {"reaction": "6 CH4(g) → CCHCHCHCHC* + 10 H2(g)", "rev-vdW-DF2": 6.62, "r²SCAN+rVV10": 7.58, "optB88-vdW": 6.61, "RPBE": 8.74, "range": "2.13 eV, 29% of their mean size (0.97 eV without RPBE)", "signs": "agree"}, "in_rev-vdW-DF2": {"bonded": "C to 1 Si and 2 Ti (×2); C to 1 Ti (×3)", "bonds_to_the_slab_Å": {"C1–Si(s)": [1.88], "C1–Ti(s)": [2.07, 2.23], "C2–Ti(s)": [2.29], "C4–Ti(s)": [2.42], "C8–Ti(s)": [2.4], "C10–Si(s)": [1.91], "C10–Ti(s)": [2.01, 2.31]}, "own_bonds_Å": {"C1–C2": 1.41, "C2–C4": 1.42, "C4–C6": 1.44, "C6–C8": 1.43, "C8–C10": 1.41}, "bader_charge_e": -2.83, "bader_charges_e": {"C1": -1.26, "C2": -0.1, "C4": -0.14, "C6": -0.1, "C8": -0.12, "C10": -1.23}, "work_function_eV": {"clean": 4.59, "with_it": 4.41}, "d_band_centre_of_the_bonded_atoms_when_clean_eV": 1.05, "largest_move_of_a_slab_atom_Å": 0.17, "wavenumbers_cm-1": "143 153 239 271 340 352 409 445 458 470 521 664 762 794 828 848 870 926 1070 1206 1233 1256 1386 1389 1423 1440 2977 2991 3017 3062", "poses_and_their_eV_above_it_on_the_structures_mesh": [["C to 1 Si and 2 Ti (×2); C to 1 Ti (×3)", 0.0], ["C to 1 Si and 2 Ti (×2); C to 1 Ti (×3); C to 2 Ti", 0.12], ["C to 1 Si and 2 Ti (×2); C to 1 Ti (×4)", 0.15]], "structure_Å": "C1 0.00 0.00 0.78; C2 -0.99 -0.05 1.78; H3 -1.23 -1.02 2.22; C4 -1.90 1.00 2.09; H5 -2.77 0.69 2.68; C6 -1.84 2.42 1.89; H7 -2.75 2.90 2.28; C8 -0.80 3.36 1.64; H9 -0.98 4.34 2.11; C10 0.38 3.23 0.88; Ti(s) 1.04 -0.91 -0.75; Ti(s) -1.92 0.44 -0.26; Si(s) 0.40 1.60 -0.12; Ti(s) -1.27 3.50 -0.72; Ti(s) 1.90 3.76 -0.33"}, "run_times": ["a search for a fragment's poses with the learned potential PET-MAD (74 atoms): 779 s on 16 vCPUs (Intel Xeon).", "relaxations with a learned potential, and not DFT (74 atoms): 32 s on one shared H100.", "rev-vdW-DF2 relaxation of a slab, 4 runs (64 to 74 atoms): 37 to 91 s each on 16 vCPUs (AMD EPYC, Intel Xeon).", "rev-vdW-DF2 single point on a slab, with a search for lower electronic states, 3 runs (64 to 74 atoms): 60 to 326 s each on 16 vCPUs (AMD EPYC, Intel Xeon).", "r²SCAN+rVV10 single point on a slab, with a search for lower electronic states, 2 runs (64 to 74 atoms): 123 to 346 s each on 16 vCPUs (AMD EPYC, Intel Xeon).", "optB88-vdW single point on a slab, with a search for lower electronic states, 2 runs (64 to 74 atoms): 52 to 72 s each on 16 vCPUs (Intel Xeon).", "RPBE single point on a slab, with a search for lower electronic states, 2 runs (64 to 74 atoms): 32 to 58 s each on 16 vCPUs (Intel Xeon).", "rev-vdW-DF2 force constants of an adsorbate by finite differences in the DFT code, 2 runs (74 atoms): 277 to 888 s each on 16 vCPUs (AMD EPYC, Intel Xeon)."]}